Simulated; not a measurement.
{"formula": "LaPt2Al", "space_group": "P6_3/mmc", "property": "optical response and colour of a metal", "method": {"name": "r²SCAN", "program": "dft", "known_error": "In our tests on 21 metals, its reflectance near 633 nm missed the measured one by 4 percentage points in the median, but by 19 to 28 in copper, TiN and AuAl₂, and in an earlier test by 38 in VN."}, "notes": ["The spectrum is that of independent particles, without local fields or spin–orbit coupling. The free electrons' damping isn't calculated, but taken as 0.1 eV. The transitions between bands are smeared by 0.1 eV, and their lifetimes, which would smooth peaks and dips, are left out.", "A reflectance is a flat surface's at normal incidence, and the colour is that of its mirror reflection in daylight. They and ε are means over polarisations. The film is free-standing and has that mean ε, and the sunlight is AM1.5G. The sphere is far smaller than the wavelength, and a value for a range is a mean over photon energy. The dip is the lowest clear local minimum from 390 to 750 nm, and its place is only rough.", "r²SCAN misplaces the f levels of La, so the transitions from or to them are unreliable.", "The lowest plasmon is taken as the first energy at which ε₁ rises through zero with an ε₂ under 2, or under 5 if that zero is sharp. The strongest peak of energy loss can lie far higher. Over 8 eV ε₁ often grazes zero, so the plasmon can be many eV wide, and another zero could have counted. Its energy hasn't been tested against measurement."], "caution": "The crystal's structure or ground state is in some doubt; see the notes after the results.", "values": {"unscreened_plasma_energy_of_free_electrons_eV": 4.74, "least_unscreened_plasma_energy_over_polarisations_eV": 4.34, "polarisation_of_plasmon_and_onset": "across c", "lowest_plasmon_eV": 12.51, "interband_onset_eV": null, "reflectance_percent": {"450 nm": 45, "550 nm": 38, "633 nm": 52, "650 nm": 54}, "permittivity_at_633_nm": {"ε1": -3.5, "ε2": 11}, "dip_in_reflectance": {"wavelength_nm": 530, "reflectance_percent": 38}, "interband_ε2": {"0.5 eV": 66, "0.75 eV": 43, "1 eV": 34, "1.25 eV": 24, "1.5 eV": 17, "2 eV": 10, "3 eV": 14, "5 eV": 6.0}, "plasmonic_quality_−ε1/ε2_at_633_nm": 0.33, "colour_CIELAB": {"L*": 71, "a*": 12, "b*": -2, "C*": 12}, "sunlight_absorbed_by_an_opaque_piece_percent": 41, "daylight_through_a_10_nm_film_percent": 41, "width_of_hyperbolic_range_eV": 0.0, "absorption_of_a_small_sphere_in_water_um2_per_um3": {"400 to 700 nm": 18, "700 to 1350 nm": 6.6}, "mean_interband_ε2_from_800_to_2500_nm": 35}, "structure": {"cell": {"a": 4.353, "c": 10.157}, "sites": [["La", "2c", "1/3", "2/3", 0.25], ["Pt", "4f", "1/3", "2/3", 0.5649], ["Al", "2a", 0, 0, 0]], "relaxed_in": "r²SCAN", "starting_structure": "a calculated one from the Alexandria database"}, "ground_state": {"method": "r²SCAN", "program": "dft", "energy_above_hull_meV_per_atom": 35, "magnetic_order": "none"}, "notes_on_the_results": {"notes": ["The free electrons' plasma energy is 4.74 eV (4.9 across c and 4.3 along c). The plasmon is given for light polarised across c, where the crystal conducts best. That polarisation's ε₁ first rises through zero at 2.25 eV, but with an ε₂ of 9.8 that is too damped to count as a plasmon. The lowest zero that is sharp, or has little loss, is the plasmon at 12.51 eV. By axis, the lowest plasmons are: none under 8 eV (a zero at 2.25 eV is too damped) across c and 7.35 eV (a zero at 1.68 eV is too damped) along c.", "Up to 8 eV, the mean ε₂ of the transitions between bands has a local peak of 14 at 2.9 eV. For light polarised across c, the ε₂ of the transitions between bands is already over 1 at 0.3 eV, the lowest energy that is looked at, so no onset is given. A clear window, in which it stays under 1 just above the plasmon, is looked for only where the plasmon lies under 5 eV.", "At 633 nm, by axis, ε is −6.0 + 10i across c and 1.5 + 11i along c. Depending on the polarisation, it reflects 58% across c and 41% along c, a contrast of 17 points.", "Between 0.5 and 5 eV, a small sphere of it in water absorbs with its most prominent peak at 2.16 eV, where its cross-section for each volume is 23 μm² per μm³ and ε is −2.0 + 9.4i for the polarisation that absorbs most. By 5 eV that cross-section has risen further, to 64. The sphere's plasmon needs ε₁ near −3.5 and a small ε₂.", "From 2.78 eV to 3.66 eV, ε₁ is negative for one polarisation and positive for another, and that is the widest of several such stretches. But to count as hyperbolic it has to be larger in size than ε₂ in both, and no such range is 0.05 eV wide. Within that stretch it comes nearest at 3.12 eV, where ε is −3.1 + 12i across c and 4.5 + 14i along c.", "The remaining notes are on the crystal's structure and ground state.", "The crystal lies 35 meV per atom above another structure of this formula, one from OQMD in space group Pnma."]}, "run_times": {"this_property": ["r²SCAN single point with independent-particle optics (8 atoms, 500 k-points, 144 bands, k·p interpolation between the k-points): 93 s on 4 vCPUs (Intel Xeon)."]}}